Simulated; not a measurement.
{"formula": "ScPd3Cu2", "space_group": "Cmmm", "property": "plasma frequency and Fermi velocity", "method": {"name": "r²SCAN", "program": "The DFT code and BoltzTraP2 26.3.1", "known_error": "In our tests on 28 metals, its plasma frequencies missed the measured ones by 13% in the median and were mostly too high, most of all in the magnets Fe and FeSn, at 1.7 and 2.6 times the measured."}, "notes": ["BoltzTraP2 interpolated the bands from 1296 irreducible k-points. The sums over the Fermi surface are at 300 K, without spin–orbit coupling. The plasma frequency is Drude's, unscreened. All electrons are taken to have one mean free path λ, which isn't calculated. Correlations that make electrons heavier are left out."], "structure": {"cell": {"a": 4.411, "b": 13.178, "c": 5.994}, "sites": [["Sc", "4i", 0, 0.1576, 0], ["Pd", "4k", 0, 0, 0.2686], ["Pd", "8n", 0, 0.335, 0.2596], ["Cu", "2b", 0.5, 0, 0], ["Cu", "2c", 0.5, 0, 0.5], ["Cu", "4j", 0, 0.1713, 0.5]], "relaxed_in": "r²SCAN", "starting_structure": "a calculated one from the Alexandria database"}, "values": {"plasma_frequency_eV": 3.37, "rms_fermi_velocity_1e5_m_per_s": 3.97, "resistivity_times_mean_free_path_1e-16_ohm_m2": 20.1, "lowest_plasma_frequency_eV": 2.83, "highest_plasma_frequency_eV": 4.12, "resistivity_times_mean_free_path_along_best_axis_1e-16_ohm_m2": 14.5, "resistivity_times_mean_free_path_along_worst_axis_1e-16_ohm_m2": 30.5}, "ground_state": {"method": "r²SCAN", "program": "dft", "energy_above_hull_meV_per_atom": 101, "magnetic_order": "none"}, "notes_on_the_results": {"notes": ["The plasma frequency is 4.12 eV along a, 3.01 along b and 2.83 along c, with a root mean square of 3.37. On their own k-mesh, these sums have 0.40 states per eV and atom at the Fermi level.", "The resistivity times λ is 14.5 × 10⁻¹⁶ Ω m² along a, 21.1 along b and 30.5 along c, with a harmonic mean of 20.1."]}, "run_times": {"this_property": ["r²SCAN single point with band energies, 8 runs (12 atoms, 270 k-points): from 16 s (bands at 88 k-points) to 37 s (bands at 648 k-points) on 16 vCPUs (Intel Xeon), summing to 3.2 min.", "BoltzTraP2, band interpolation and Boltzmann transport, 4 runs (12 atoms, 5 bands): from 5 s (216 irreducible k-points) to 12 s (1,296 irreducible k-points) on 4 vCPUs (AMD EPYC), summing to 31 s.", "Together these used 53 vCPU-minutes."]}}